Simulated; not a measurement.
{"formula": "RhPt3", "space_group": "Pmmm", "property": "magnetocrystalline anisotropy and orbital moments", "method": {"name": "r²SCAN with spin–orbit coupling, in the projected form, by second variation, summed by tetrahedra", "program": "dft", "known_error": "On 20 ferromagnetic metals in our tests, given their measured structures and orders, it had the measured easy direction for 16 and the anisotropy constant within a factor of two for 10, but another order can reverse its sign. r²SCAN has no unique form for spins that can tilt. On 60 random magnets with small cells, in the DFT code but with smearing, older PAW data and coarser k-meshes, the spin–orbit part in its multicollinear form, which we trust less, differed from the projected form's by a median of 21%, and had the other sign for 6. In the projected form, second variation came within 10% of self-consistent runs for 56 of the 58 of those that had both."}, "notes": ["The anisotropy field is 2K/M, the magnetic hardness is √(K/μ₀M²), and the bound on the energy product is for a coercivity as large as that field.", "With so heavy an element, second variation can be a third off a self-consistent result.", "The anisotropy is for 0 K, and includes the dipolar energy. We haven't tested the orbital moments against measurements.", "An element's sites are numbered as they come in the structure.", "The remaining notes are on the crystal's structure and ground state.", "The magnetic orders were compared without spin–orbit coupling, which is strong on Rh, and can change which is lowest.", "r²SCAN can give a metal moments that are too large, or that the real one lacks, and can choose the wrong order."], "values": {"anisotropy_constant_MJ_per_m3": 1.02, "anisotropy_energy_meV_per_magnetic_atom": 0.38, "easy_axis": "a", "hard_axis": "c", "direction_is_clear_of_the_k_point_error": true, "anisotropy_field_T": 6.2, "magnetic_hardness_parameter": 2.76, "bound_on_the_energy_product_kJ_per_m3": 33, "spin_magnetisation_T": 0.41, "orbital_moments_μB": {"spins along a": {"Rh": 0.018, "Pt1": 0.073, "Pt2": 0.079}, "spins along b": {"Rh": 0.065, "Pt1": 0.053, "Pt2": 0.077}}}, "structure": {"cell": {"a": 2.761, "b": 3.924, "c": 5.536}, "sites": [["Rh", "1a", 0, 0, 0], ["Pt", "1c", 0, 0, 0.5], ["Pt", "2t", 0.5, 0.5, 0.2455]], "relaxed_in": "r²SCAN", "starting_structure": "a calculated one from the Alexandria database"}, "ground_state": {"method": "r²SCAN", "program": "dft", "energy_above_hull_meV_per_atom": 2, "magnetic_order": "ferromagnetic"}, "notes_on_the_results": {"notes": ["Spin–orbit coupling is added to the collinear state by second variation. In r²SCAN the spin moments within atomic spheres are Rh 1.03, Pt1 0.31, Pt2 0.42 μB. The magnetic atoms are taken to be those of Rh.", "The easiest direction is a. Spins along b cost 0.380 meV per magnetic atom more, and along c, the hardest, 0.688. The barrier between the first two is K = 1.02 MJ/m³, to within about 0.34 from the k-points and how they are summed.", "In meV per magnetic atom, the energy along b less that along a is made of +0.372 from spin–orbit coupling in second variation with smearing, +0.007 from removing the smearing and +0.002 from the dipolar fields between the atoms (without a sample's shape). Half the change in each element's spin–orbit energy is Rh −0.259, Pt +0.275. That splits what two elements cause together equally between them, and would add up to the first part if second order were exact. Here the shares add up to +0.017, which is far from it, so they are at best a rough guide to which element causes the anisotropy.", "Orbital moments are means over a site's atoms, projected on orthogonalised (Löwdin) atomic orbitals, in second variation, and positive where parallel to the atom's spin.", "The dipolar part is summed over the spin density of the run without spin–orbit coupling. It leaves out each atom's field on itself, taking an atom to be all the points that lie nearest to it.", "In its projected form, r²SCAN sees the spin density only along the direction that is being tested, so a tilt of the spins away from that direction has no exchange field.", "By the DFT code's own check, second variation's spin–orbit part may be off even in sign, through terms of higher order in the coupling or too coarse a k-mesh.", "The finest k-mesh has 24,192 points. The directions' energies are summed on it by tetrahedra, which have no smearing but converge more slowly with the k-mesh. The density, the spin and orbital moments and the elements' shares have a Gaussian smearing of 0.1 eV. The PAW data and the cutoff, of 627 eV, are the defaults of the DFT code."]}, "run_times": {"this_property": ["r²SCAN single point (4 atoms, 896 k-points, spin-polarised): 58 s on 4 vCPUs (Intel Xeon).", "NumPy and SciPy, dipolar sum over the spin density: 4 s on 4 vCPUs (Intel Xeon).", "r²SCAN single point with force-theorem magnetic anisotropy, continued from the converged state, 2 runs (4 atoms, 896 k-points, spin-polarised): 7.4 min (7,168-point k-mesh for the non-self-consistent bands) and 16 min (24,192-point k-mesh for the non-self-consistent bands) on 4 vCPUs (Intel Xeon).", "Together these used 96 vCPU-minutes."]}}